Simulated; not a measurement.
{"formula": "Ba2RhZn", "space_group": "P6_3/mmc", "property": "one free layer's structure and bands, and the energy to peel it off the crystal", "method": {"name": "r²SCAN+rVV10", "program": "dft", "known_error": "In our tests its exfoliation energies lay within the wide scatter of measurements for three crystals and 35% under the one measurement for a fourth, and of gapless layers only graphene has been compared, whose work function it put 0.3 eV too low."}, "notes": ["The layer's values leave out spin–orbit coupling.", "The layer was relaxed with about 14 Å of vacuum between its images, keeping its symmetry, and wasn't tested for distortions or unstable vibrations. Its cell is converged to about 0.3% by its stress, with any steps made between relaxations in fixed cells.", "The space group and the ground state are the bulk crystal's, as are the sizes of the errors in the later notes, though their warnings about the method hold for the layer too."], "caution": "Some of these results are doubtful; see the notes after them.", "structure": {"free_layer": {"layer_group_in_its_standard_setting": "p-6m2", "cell": {"a": 4.458, "b": 4.458, "gamma": 120.0}, "columns": ["element", "x", "y", "height_Å"], "atoms": [["Ba", 0.6667, 0.3333, -2.052], ["Ba", 0.6667, 0.3333, 2.052], ["Rh", 0.0, 0.0, 0.0], ["Zn", 0.3333, 0.6667, 0.0]], "relaxed_in": "r²SCAN+rVV10"}, "bulk_crystal": {"cell": {"a": 4.432, "c": 16.997}, "sites": [["Ba", "4f", "1/3", "2/3", 0.6269], ["Rh", "2b", 0, 0, 0.25], ["Zn", "2c", "1/3", "2/3", 0.25]], "relaxed_in": "r²SCAN+rVV10", "starting_structure": "a calculated one from the Open Quantum Materials Database"}}, "values": {"exfoliation_energy_meV_per_Å2": 33.9, "exfoliation_energy_meV_per_atom": 144, "exfoliation_energy_from_a_better_stacking_meV_per_Å2": 34.5, "layer_band_gap_eV": 0.0, "layer_states_at_fermi_level_per_eV_per_atom": 0.96, "layer_work_function_eV": 2.82, "layer_magnetic_order": "none", "layer_thickness_between_outermost_nuclei_Å": 4.1, "layer_strain_when_freed_percent": 0.6, "layer_spacing_in_the_crystal_Å": 8.5, "shortest_contact_between_layers_Å": 5.02}, "ground_state": {"method": "r²SCAN+rVV10", "program": "dft", "energy_above_hull_meV_per_atom": 5, "magnetic_order": "none"}, "notes_on_the_results": {"notes": ["Those differ slightly, which adds to the error of any difference between the runs, and can by itself fail a check.", "By an estimate from runs of rigid layers, the crystal would gain 0.6 meV/Å² by sliding its layers to another stacking.", "The shortest contact between the crystal's layers is Ba–Ba, which may be partly a chemical bond, unlike those in the van der Waals crystals of our tests.", "The remaining notes are on the crystal's structure and ground state.", "The crystal lies 5 meV per atom above another structure of this formula, one from OQMD in space group P6_3/mmc too but with its atoms arranged differently."]}, "run_times": {"this_property": ["r²SCAN+rVV10 single point, 5 runs (8 atoms, 676 k-points): 7 to 29 s each on 16 vCPUs (AMD EPYC), summing to 93 s.", "r²SCAN+rVV10 single point, 4 runs (4 atoms, 169 k-points, cell with vacuum): from 20 s to 72 s (spin-polarised) on 4 vCPUs (AMD EPYC), summing to 3.0 min.", "r²SCAN+rVV10 relaxation in a fixed cell, 3 runs (4 atoms, 169 k-points, cell with vacuum): from 47 s (3 steps) to 56 s (4 steps) on 4 vCPUs (AMD EPYC), summing to 2.6 min.", "r²SCAN+rVV10 single point with band energies (4 atoms, 169 k-points, bands at 90 k-points, cell with vacuum): 38 s on 4 vCPUs (AMD EPYC).", "Together these used 50 vCPU-minutes."]}}